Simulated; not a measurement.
{"formula": "SrMnGa2Ge", "space_group": "P4/mmm", "property": "electric field gradients and quadrupole couplings", "method": {"name": "r²SCAN", "program": "dft", "known_error": "In our tests on 74 crystals, none a known magnet or with a U, 83 quadrupole couplings lay typically 10% from the measured ones, but small ones can be far off, and in four salts with nearly degenerate d orbitals Fe's Mössbauer splittings were mostly 1.6 to 3 times too large."}, "notes": ["The gradients are for atoms at rest. Vzz is the tensor's principal value of largest size. A coupling is the size of eQVzz/h, for the isotope's tabulated quadrupole moment Q (Stone, IAEA, INDC(NDS)-0833, 2021).", "The gradients are those of the magnetic state, whose order, uneven filling of the orbitals or slight distortion can give a site a gradient or an asymmetry that the structure's symmetry forbids. Where it makes a site's atoms differ, the largest is given. An NQR line leaves out the hyperfine field of that order, which would split it.", "The remaining notes are on the crystal's structure and ground state.", "r²SCAN can give a metal moments that are too large, or that the real one lacks, and can choose the wrong order."], "caution": "Some of these results are doubtful; see the notes after them.", "structure": {"cell": {"a": 4.728, "c": 4.701}, "sites": [["Sr", "1a", 0, 0, 0], ["Mn", "1d", 0.5, 0.5, 0.5], ["Ga", "2e", 0, 0.5, 0.5], ["Ge", "1c", 0.5, 0.5, 0]], "relaxed_in": "r²SCAN", "starting_structure": "a calculated one from the Alexandria database"}, "values": {"sites": {"Sr": {"Vzz_1e21_V_per_m2": 0.19, "asymmetry": 0.0, "isotope": "87Sr", "quadrupole_coupling_size_MHz": 1.41, "highest_NQR_line_MHz": 0.235}, "Mn": {"Vzz_1e21_V_per_m2": 1.17, "asymmetry": 0.0, "isotope": "55Mn", "quadrupole_coupling_size_MHz": 9.33, "highest_NQR_line_MHz": 2.8}, "Ga": {"Vzz_1e21_V_per_m2": -16.4, "asymmetry": 0.3, "Vzz_axis": "at right angles to c (towards a neighbouring Mn)", "isotope": "69Ga", "quadrupole_coupling_size_MHz": 67.6, "highest_NQR_line_MHz": 34.3}, "Ge": {"Vzz_1e21_V_per_m2": -16.6, "asymmetry": 0.0, "isotope": "73Ge", "quadrupole_coupling_size_MHz": 78.9, "highest_NQR_line_MHz": 13.1}}}, "ground_state": {"method": "r²SCAN", "program": "dft", "energy_above_hull_meV_per_atom": 197, "magnetic_order": "antiferromagnetic"}, "notes_on_the_results": {"notes": ["By Löwdin's projections, Ga's p orbital along the axis of Vzz holds 0.83 electrons, and the two across it 0.61 each on average. These counts move charge from anions to cations, so they compare only between sites with like neighbours, and to about 0.03 electron. In our tests such counts followed large changes of a gradient, but not always those of about 10%.", "At Sr, Mn and Ge, a coarser mesh of k-points may change the gradient by up to a quarter, or by 0.04 × 10²¹ V/m² where it is small."]}, "run_times": {"this_property": ["r²SCAN single point with electric field gradients, 2 runs (10 atoms, spin-polarised): 18 s (12×12×12 k-mesh) and 23 s (10×10×10 k-mesh) on 16 vCPUs.", "r²SCAN single point (10 atoms, 432 k-points, spin-polarised): 21 s on 16 vCPUs (Intel Xeon).", "Together these used 17 vCPU-minutes."]}}